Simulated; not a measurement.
{"formula": "AgNi2RuO6", "space_group": "R3", "property": "magnetic ordering temperature, exchange couplings and magnons", "method": {"name": "r²SCAN linear response, with a classical Monte Carlo", "program": "The DFT code and UppASD 6.0.2"}, "notes": ["These values belong to the calculated collinear order, which may well not be the real one, and another order would have others.", "The spins are turned slightly, with all the electrons free to relax, and the energy is mapped on E = −Σ J e·e over pairs of unit vectors, so a positive J favours parallel spins.", "The response leaves out the U with which the crystal was relaxed.", "The model leaves out anisotropy, which can hold a collinear order against a small gain.", "The Curie–Weiss temperature is much rougher than an ordering temperature, and can have the wrong sign where couplings compete.", "A coupling's neighbours are the number of such pairs that an atom of its first site has, on average.", "An element's sites are numbered as they come in the structure.", "The remaining notes are on the crystal's structure and ground state.", "r²SCAN+U can choose the wrong magnetic order, or give one to a crystal that really has none."], "caution": "Some of these results are doubtful; see the notes after them.", "values": {"curie_temperature_K": null, "mean_field_temperature_K": 641, "curie_weiss_temperature_K": -367, "model_keeps_the_order": false, "magnon_bandwidth_meV": null, "mean_spins_with_what_they_induce_μB": {"Ag": 0.81, "Ni1": 1.75, "Ni2": 1.81, "Ru": 1.87}, "chief_couplings": [{"pair": "Ni2–Ru", "distance_Å": 2.81, "neighbours": 1, "spins": "opposed", "J_meV": -17.3}, {"pair": "Ni2–Ru", "distance_Å": 3.5, "neighbours": 3, "spins": "opposed", "J_meV": -15.8}, {"pair": "Ag–Ni1", "distance_Å": 2.85, "neighbours": 1, "spins": "opposed", "J_meV": 5.9}, {"pair": "Ag–Ni1", "distance_Å": 3.48, "neighbours": 3, "spins": "opposed", "J_meV": 0.22}, {"pair": "Ni1–Ru", "distance_Å": 3.0, "neighbours": 3, "spins": "parallel", "J_meV": -7.3}, {"pair": "Ni1–Ru", "distance_Å": 4.24, "neighbours": 1, "spins": "parallel", "J_meV": 7.4}, {"pair": "Ag–Ni2", "distance_Å": 3.02, "neighbours": 3, "spins": "parallel", "J_meV": 6.1}, {"pair": "Ag–Ru", "distance_Å": 3.72, "neighbours": 3, "spins": "opposed", "J_meV": -16.7}, {"pair": "Ag–Ru", "distance_Å": 3.83, "neighbours": 3, "spins": "opposed", "J_meV": -24.4}, {"pair": "Ni1–Ni2", "distance_Å": 3.8, "neighbours": 3, "spins": "opposed", "J_meV": -8.4}]}, "structure": {"cell": {"a": 5.136, "c": 14.003}, "sites": [["Ag", "3a", 0, 0, 0], ["Ni", "3a", 0, 0, 0.2038], ["Ni", "3a", 0, 0, 0.7073], ["Ru", "3a", 0, 0, 0.5067], ["O", "9b", 0.0023, 0.3485, 0.7778], ["O", "9b", 0.0597, 0.6915, 0.2689]], "relaxed_in": "r²SCAN+U (U = 2.4 eV on Ni)", "starting_structure": "a calculated one from the Alexandria database"}, "ground_state": {"method": "r²SCAN+U", "program": "dft", "energy_above_hull_meV_per_atom": 54, "magnetic_order": "ferrimagnetic"}, "notes_on_the_results": {"notes": ["In this calculation it is an insulator, with a gap of 0.19 eV. That is judged on a k-mesh, between whose points so narrow a gap may close. The moment on O2 (0.11 μB) counts as induced, and not as a spin. Induced moments are by Hirshfeld's partitioning. Divalent silver is like divalent copper, for which KCuF₃ came out over four times too warm, and it has hardly been tested here.", "All of one atom's couplings add up to: Ag +148, Ni1 +4.30, Ni2 +121, Ru +203 meV. In such a sum each counts as positive where it favours this order. The model fades them out between 7 and 14 Å, and each sum is of the faded ones, though the chief couplings are given whole. In the model, parallel spins lie 109 meV per spin above this order, with the structure held.", "Cooled in UppASD, the model ends in a spiral or canted state, 0.51 meV per spin below this order. That gain is 0.9% of the cooled state's energy. In that state the Ni1–Ru pairs at 3.00 Å that are parallel in this order have a mean cosine of +0.34, and the Ni1–Ni2 pairs at 3.80 Å that are opposed in this order have a mean cosine of −0.74.", "In a classical Monte Carlo (UppASD) the cooled state orders at 496 K, against 641 K in mean field. Since that state isn't the collinear order that was calculated, only the mean-field figure, which is nearly the same for both, is given as a value. In a ferrimagnet the Curie–Weiss temperature describes only the susceptibility far above the transition, and says little about the transition itself.", "The response is on a k-mesh of 343 points, with a smearing of 0.05 eV. The DFT code warned that this smearing is too wide for a gap on that mesh, so the couplings may be far from those at 0 K.", "With the same couplings, quantum spins that all had one S would have mean-field and Curie–Weiss temperatures (S + 1)/S times as large as these classical ones. But the model's moments differ in size, and if the real spins do too, no such factor holds.", "For Cr, Mn, Fe and Ni, r²SCAN's couplings are usually too strong (judging by Alaei et al., arXiv:2504.15764). Classical spins order too low, which partly hides that in the temperature.", "The remaining notes are on the crystal's structure and ground state.", "The crystal has moments on Ag and Ru, which have no U, and in our tests on such compounds the gap in r²SCAN+U was typically a third of HSE06's.", "The ground state leaves out spin–orbit coupling, which is strong on Ru, and can change or remove the moments, and with them the order and any gap."]}, "run_times": {"this_property": ["r²SCAN single point (10 atoms, 162 k-points, spin-polarised, light settings): 27 s on 4 vCPUs (AMD EPYC).", "r²SCAN single point with exchange couplings (10 atoms, 7×7×7 k-mesh, spin-polarised): 3.1 min on 16 vCPUs (Intel Xeon).", "UppASD, classical Heisenberg Monte Carlo temperature scan with the model's ground state (4 spins and 864 couplings per cell, supercells of some thousands of spins): 5.0 min on 2 vCPUs (AMD EPYC).", "Together these used 61 vCPU-minutes."]}}